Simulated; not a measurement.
{"formula": "Na3MnTi2Se6", "space_group": "P-1", "property": "relaxed structure and formation energy", "method": {"name": "r²SCAN", "program": "dft", "known_error": "On compounds other than oxides and halides in our tests, it missed measured formation enthalpies by 0.06 eV per atom and volumes by 1.6% on average. Its competing phases and elements may have used any of our builds. Put on one zero, their energies agreed within 0.13 meV per atom in nine of ten, but about one magnetic run in fifty ended in another state."}, "notes": ["A learned potential took the relaxation's first steps, and DFT finished it. No distortion of lower symmetry was looked for, except any that an order of spins or orbitals brings, so the crystal may be unstable against one.", "The hull is built from a list of measured and predicted phases of these elements, in the same method. Most of those were relaxed by a learned potential and then loosely by DFT, which in a few left the potential's cell as it was.", "In our tests the cohesive energies of 22 transition metals missed by 0.4 eV per atom on average, and a compound carries its elements' errors in proportion.", "A label such as Na1 counts that element's sites, in the structure's order.", "r²SCAN can choose the wrong magnetic order, or give one to a crystal that really has none."], "caution": "Some of these results are doubtful; see the notes after them.", "values": {"formation_energy_eV_per_atom": -1.304, "energy_above_hull_meV_per_atom": 3, "cohesive_energy_eV_per_atom": 3.89, "band_gap_eV": 0.33, "gap_is_direct": false, "least_direct_gap_eV": 0.39, "density_g_per_cm3": 4.44, "volume_Å3_per_atom": 21.61, "magnetic_order": "ferromagnetic", "kind_of_order_is_decided_in_this_method": false, "net_moment_μB_per_formula_unit": 6.0, "dimensions_of_bonding": 3, "is_polar": false, "nearest_neighbours_Å": {"Ti–Se": 2.55, "Mn–Se": 2.66, "Na–Se": 2.92}, "neighbours": {"Na1 and Na2": "6 Se at 2.92 to 3.01 Å [NaSe₆ octahedron, angles 79 to 103°]", "Mn": "6 Se (2 at 2.66, 2 at 2.67 and 2 at 2.76 Å) [MnSe₆ octahedron, angles 86 to 94°]", "Ti": "6 Se at 2.55 to 2.71 Å [TiSe₆ octahedron, angles 82 to 94°]", "Se1, Se2 and Se3": "2 Ti at 2.55 to 2.71 Å, 1 Mn at 2.66 to 2.76 Å and 3 Na at 2.92 to 3.01 Å"}, "shortest_distances_of_other_pairs_Å": {"Ti–Ti": 3.49, "Na–Na": 3.68, "Mn–Ti": 3.74}, "lowest_mixture_of_other_formulas": [{"formula": "Na2Ti3Se6", "space_group": "C2/m", "share_of_atoms": 0.458, "formation_energy_eV_per_atom": -1.391, "structure_is_from": "Alexandria"}, {"formula": "Na2Mn2Se3", "space_group": "C2/c", "share_of_atoms": 0.292, "formation_energy_eV_per_atom": -1.138, "structure_is_from": "the Materials Project"}, {"formula": "Na2TiSe3", "space_group": "C2/m", "share_of_atoms": 0.25, "formation_energy_eV_per_atom": -1.349, "structure_is_by_analogy": true}], "energy_above_that_mixture_meV_per_atom": 3}, "structure": {"cell": {"a": 6.596, "b": 6.599, "c": 7.196, "alpha": 81.4, "beta": 72.17, "gamma": 60.42}, "sites": [["Na", "1a", 0, 0, 0], ["Na", "2i", 0.3499, 0.3207, 0.9982], ["Mn", "1f", 0.5, 0, 0.5], ["Ti", "2i", 0.1545, 0.6518, 0.4991], ["Se", "2i", 0.0804, 0.3452, 0.7256], ["Se", "2i", 0.2253, 0.0016, 0.2942], ["Se", "2i", 0.4314, 0.6576, 0.7063]], "relaxed_in": "r²SCAN", "before_relaxation": {"source": "a calculated one from the Alexandria database", "space_group": "C2/m", "cell": {"a": 6.592, "b": 11.532, "c": 7.263, "beta": 107.77}, "sites": [["Na", "2a", 0, 0, 0], ["Na", "4g", 0, 0.3384, 0], ["Mn", "2d", 0, 0.5, 0.5], ["Ti", "4h", 0, 0.173, 0.5], ["Se", "4i", 0.2297, 0, 0.7034], ["Se", "8j", 0.2411, 0.3303, 0.7128]]}}, "notes_on_the_results": {"notes": ["The crystal's relaxation began in space group C2/m with 12 atoms in the primitive cell, and didn't keep that symmetry.", "Through its 6 Se, each Na shares edges with 6 Na, 2 Mn and 4 Ti, and corners with 2 Mn and 4 Ti. Through its 6 Se, Mn shares edges with 6 Na and 6 Ti, and corners with 6 Na. Through its 6 Se, Ti shares edges with 6 Na, 3 Mn and 3 Ti, and corners with 6 Na.", "The formation energy is relative to bcc Na, antiferromagnetic δ-Mn (lower in r²SCAN than its usual form), ω-Ti (lower in r²SCAN than its usual form) and trigonal Se.", "Another structure of this formula, one from Alexandria in space group C2/m, lies 1 meV per atom above the crystal, which counts as a tie, and has nearly the same volume.", "The magnetic order is undecided, since the lowest states are too close to rank with confidence.", "The gap depends on the order: in r²SCAN and on the same k-points, another state, with opposed spins and no net moment, has a gap that is 0.12 eV wider.", "The band gap is indirect, from a point near k = (0.25, −0.25, 0.2) to the zone-boundary point k = (0, 0.5, 0). At their nearest, the two edges' k-points lie 0.30 Å⁻¹ apart. Both edges of the gap belong to the majority spin. The least direct gap within one spin lies at a point near k = (0.18, −0.34, 0.18). Here k is in the reciprocal axes of the conventional cell.", "Without a U, the gap in r²SCAN of a compound with moments on an open d shell can be several times too narrow."]}, "run_times": {"relaxation_and_ground_state": ["The learned potential PET-OMat, first guess at the structure, which DFT may not use (12 atoms): 11 s on 4 vCPUs (AMD EPYC).", "r²SCAN single point (12 atoms, 36 k-points, spin-polarised): 26 s on 4 vCPUs (Intel Xeon).", "r²SCAN single point, 24 runs (spin-polarised): from 13 s (12 atoms, 180 k-points, light settings) to 63 s (24 atoms, 90 k-points) on 16 vCPUs, summing to 14 min.", "r²SCAN relaxation, 3 runs (spin-polarised): from 25 s (24 atoms, 40 k-points, 6 steps) to 49 s (24 atoms, 40 k-points, 5 steps) on 16 vCPUs, summing to 2.0 min.", "r²SCAN single point with band energies, 2 runs (12 atoms, 180 k-points, spin-polarised): 32 s (bands at 37 k-points) and 71 s (bands at 259 k-points) on 16 vCPUs (Intel Xeon).", "Together these used 4.7 vCPU-hours."]}}